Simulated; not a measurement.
{"formula": "TaON", "space_group": "C2/m", "property": "surface energy and band edges", "of": {"face": "(1 0 0)", "termination": "N, with Ta at 0.60 Å beneath it as cut"}, "method": {"name": "r²SCAN on a slab, with HSE06 for the band edges that are marked so", "program": "dft", "known_error": "In our tests on ten faces, ionisation energies were on average 0.4 eV off in HSE06 and 0.8 in r²SCAN, and up to 1.1 and 1.7 too low (MgO), and seven faces' affinities 0.3 and 0.4 eV off on average, and up to 0.9 and 1.2; the surface energy is untested."}, "notes": ["The band edges are the crystal's own, and leave out the face's states in the gap.", "The cut breaks 7.7 Ta–N (1.95 Å) bonds per nm², for the two new faces together.", "The slab is bare and stoichiometric. A learned potential (PET-OMat) chose its cut and starting positions, from which r²SCAN relaxed it, with its middle held. A reconstruction may have been missed.", "The values leave out spin–orbit coupling.", "The remaining notes are on the crystal's structure and ground state.", "A real form can lie above another if it is made at high pressure or temperature. DFT can also misrank two forms, as r²SCAN puts rutile above anatase, and hcp Co above bcc.", "The gap in r²SCAN is typically 20 to 30% too narrow, by our tests."], "caution": "Some of these results are doubtful; see the notes after them.", "structure": {"cell": {"a": 13.063, "b": 3.857, "c": 6.722, "beta": 107.68}, "sites": [["Ta", "4i", 0.1023, 0, 0.2078], ["Ta", "4i", 0.1885, 0, 0.8049], ["O", "4i", 0.1403, 0, 0.5065], ["O", "4i", 0.3649, 0, 0.7892], ["N", "4i", 0.0543, 0, 0.863], ["N", "4i", 0.2586, 0, 0.1476]], "relaxed_in": "r²SCAN", "starting_structure": "a measured one from the Crystallography Open Database", "slab": {"atoms": 36, "thickness_A": 18.7, "surface_cell": {"a": 3.86, "b": 6.72, "gamma": 90.0}}}, "values": {"surface_energy_J_per_m2": 1.15, "ionisation_energy_eV": 7.06, "electron_affinity_eV": 4.42, "ionisation_energy_hse06_eV": 7.59, "electron_affinity_hse06_eV": 4.19, "gap_at_face_eV": 2.53, "filled_surface_states_above_valence_top_eV": 0.11, "tensile_surface_stress_averaged_over_directions_N_per_m": 0.7, "outer_atoms_move_out_from_slab_middle_A": {"N": -0.07}}, "ground_state": {"method": "r²SCAN", "program": "dft", "energy_above_hull_meV_per_atom": 42, "magnetic_order": "none"}, "notes_on_the_results": {"notes": ["The surface stress isn't converged with thickness: a thinner slab gives 0.4 N/m.", "The remaining notes are on the crystal's structure and ground state.", "The crystal lies 42 meV per atom above another structure of this formula, a measured one (COD 1525454) in space group P2_1/c."]}, "run_times": {"this_property": ["The learned potential PET-OMat, first guess at the structure, which DFT may not use (12 atoms): 12 s on 4 vCPUs (Intel Xeon).", "The learned potential PET-OMat, screening and relaxations of candidate slabs, 3 runs (at most 128 atoms): from 72 s (1 face) to 11 min (15 faces) on 16 vCPUs (AMD EPYC), summing to 13 min.", "r²SCAN relaxation in a fixed cell, 6 runs (cell with vacuum): from 10 s (24 atoms, 15 k-points, 6 steps) to 61 s (72 atoms, 6 k-points, 7 steps) on 16 vCPUs, summing to 3.0 min.", "r²SCAN single point, 5 runs (cell with vacuum): from 10 s (36 atoms, 18 k-points) to 31 s (108 atoms, 6 k-points) on 16 vCPUs (AMD EPYC), summing to 94 s.", "r²SCAN single point, 7 runs: from 10 s (12 atoms, 63 k-points) to 43 s (72 atoms, 2 k-points, cell with vacuum) on 4 vCPUs (AMD EPYC), summing to 2.1 min.", "r²SCAN single point with band energies, 3 runs (cell with vacuum): from 15 s (36 atoms, 18 k-points, bands at 26 k-points) to 89 s (108 atoms, 6 k-points, bands at 17 k-points) on 16 vCPUs (AMD EPYC), summing to 2.4 min.", "r²SCAN single point with band energies, 2 runs (12 atoms, bands at 1 k-point): 7 s (72 k-points) and 7 s (48 k-points) on 4 vCPUs (AMD EPYC).", "HSE06 single point with band energies (12 atoms, 72 k-points, bands at 7 k-points): 20 s on 16 vCPUs (AMD EPYC).", "HSE06 single point, 3 runs (cell with vacuum): from 1.8 min (24 atoms, 8 k-points) to 9.0 min (72 atoms, 2 k-points) on 16 vCPUs (AMD EPYC), summing to 15 min.", "Together these used 9.7 vCPU-hours.", "These runs were for 3 cuts of its faces together."]}}